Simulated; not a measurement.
{"material": "amorphous Ta₀.₈Ti₀.₂O₂.₄ on GaN", "family": "amorphous insulators on GaN and silicon carbide", "design": {"channel": "GaN", "host": "Ta", "guest": "Ti", "share": 0.2, "nitrogen": 0}, "what": "one periodic stack of amorphous Ta₀.₈Ti₀.₂O₂.₄ and GaN(0001), with two interfaces", "formula": "Ga120Ta24Ti6H18N120O81", "method": "Quenched from the melt with the learned potential PET-MAD, and partly relaxed in r²SCAN with the channel's inner planes held. The barriers use this stack's line-up, HSE06 edges for the channel, and dielectric-dependent PBE0 edges for the vibrating glass. The channel is two mirrored halves, whose backs are capped with hydrogen and face each other across a gap.", "check_against_measurements": {"summary": "Barriers for holes were compared with 18 photoemission values from three groups, mostly of simple oxides on GaN. A change of insulator within one group's values was 0.63 eV off, against 1.03 eV for predicting no change, but among the metal oxides alone it was hardly better than predicting no change. Barriers for electrons failed the same check (1.6 eV off, no better than no change), and oxynitrides, the interface's own dipole and the other properties are unchecked.", "properties": {"barrier for holes": {"bar": "missed, with an error in a change of 0.63 eV, where 0.5 was allowed and predicting no change gives 1.03", "least_change_taken_as_resolved": "0.65 eV"}}, "failed": {"barrier for electrons": "an error in a change of 1.63 eV, against a bar of 0.50 and 1.60 for predicting no change"}}, "known_limit": "Against 12 measured cases on GaN and SiC, ten of this method's conduction edges were within about 0.8 eV, as often high as low. MgO's was about 3 eV too low, and that of an oxide of Al and Ti 1.5 eV too high. So a change in the barrier for electrons between insulators was no better than predicting none.", "caveats": ["By our own rule, a cell is partly crystallised if its cations' strongest Bragg peak is over half a perfect crystal's. Glassy ones have 0.15 to 0.4 of it, and some lie between.", "The hybrid's gaps of these glasses can miss those of real films by about 2 eV either way. Silica's is 9.9 eV against a measured 8.9 (Afanas'ev and Stesmans, 2000), and MgO's barriers on GaN are 2.3 eV for holes and 0.1 for electrons, against a measured 1.2 and 2.8 (Supardan and colleagues, 2019)."], "against_photoemission": "This very pair wasn't compared. In the check's Ta₂O₅ on GaN, the insulator's conduction edge over the channel's valence edge is 0.78 eV above one group's measured value, and the barrier for holes is 0.44 eV above one group's measured value. This design may miss by another amount.", "quench_ps": 13.8, "partly_crystallised": false, "strongest_bragg_peak_of_the_cations": 0.261, "barriers_ev": {"electrons": 1.336, "holes": 0.953}, "r2scan_gap_at_one_k_point_ev": 2.211, "largest_force_left_ev_angstrom": 0.085, "structure_from_learned_potential": {"lattice_angstrom": [[9.567, 5.524, 0.0], [-9.567, 5.524, 0.0], [0.0, 0.0, 45.565]], "sites_fractional": [["Ga", 0.9991, 0.5012, 0.6134], ["Ga", 0.1697, 0.8351, 0.6156], ["Ga", 0.0007, 0.9996, 0.6143], ["Ga", 0.1716, 0.3404, 0.618], ["Ga", 0.3344, 0.6712, 0.6136], ["Ga", 0.3361, 0.1683, 0.6129], ["Ga", 0.5022, 0.5007, 0.6141], ["Ga", 0.6674, 0.8344, 0.615], ["Ga", 0.5062, 0.006, 0.6192], ["Ga", 0.6687, 0.3376, 0.6146], ["Ga", 0.8318, 0.6705, 0.615], ["Ga", 0.8349, 0.1641, 0.618], ["N", 0.1662, 0.6679, 0.6009], ["N", 0.3384, 0.0009, 0.6021], ["N", 0.1672, 0.1708, 0.6027], ["N", 0.3356, 0.5032, 0.6015], ["N", 0.5025, 0.8393, 0.6024], ["N", 0.5026, 0.3355, 0.5999], ["N", 0.6663, 0.6686, 0.6008], ["N", 0.8341, 0.0004, 0.6011], ["N", 0.672, 0.1708, 0.603], ["N", 0.8333, 0.5045, 0.6005], ["N", 0.0024, 0.8336, 0.6016], ["N", 0.0014, 0.3323, 0.6032], ["Ga", 0.1664, 0.667, 0.5582], ["Ga", 0.3349, 0.9996, 0.5591], ["Ga", 0.1665, 0.1678, 0.559], ["Ga", 0.3333, 0.4998, 0.5587], ["Ga", 0.5009, 0.8351, 0.5591], ["Ga", 0.501, 0.3341, 0.5579], ["Ga", 0.6667, 0.667, 0.5583], ["Ga", 0.8331, 0.0003, 0.5587], ["Ga", 0.6675, 0.1668, 0.5597], ["Ga", 0.8328, 0.5005, 0.5582], ["Ga", 0.0003, 0.8329, 0.5587], ["Ga", 0.9999, 0.3321, 0.5595], ["N", 0.0, 0.5, 0.5447], ["N", 0.1667, 0.8333, 0.5447], ["N", 0.0, 0.0, 0.5447], ["N", 0.1667, 0.3333, 0.5447], ["N", 0.3333, 0.6667, 0.5447], ["N", 0.3333, 0.1667, 0.5447], ["N", 0.5, 0.5, 0.5447], ["N", 0.6667, 0.8333, 0.5447], ["N", 0.5, 0.0, 0.5447], ["N", 0.6667, 0.3333, 0.5447], ["N", 0.8333, 0.6667, 0.5447], ["N", 0.8333, 0.1667, 0.5447], ["Ga", 0.0, 0.5, 0.5018], ["Ga", 0.1667, 0.8333, 0.5018], ["Ga", 0.0, 0.0, 0.5018], ["Ga", 0.1667, 0.3333, 0.5018], ["Ga", 0.3333, 0.6667, 0.5018], ["Ga", 0.3333, 0.1667, 0.5018], ["Ga", 0.5, 0.5, 0.5018], ["Ga", 0.6667, 0.8333, 0.5018], ["Ga", 0.5, 0.0, 0.5018], ["Ga", 0.6667, 0.3333, 0.5018], ["Ga", 0.8333, 0.6667, 0.5018], ["Ga", 0.8333, 0.1667, 0.5018], ["N", 0.1667, 0.6667, 0.4877], ["N", 0.3333, 1.0, 0.4877], ["N", 0.1667, 0.1667, 0.4877], ["N", 0.3333, 0.5, 0.4877], ["N", 0.5, 0.8333, 0.4877], ["N", 0.5, 0.3333, 0.4877], ["N", 0.6667, 0.6667, 0.4877], ["N", 0.8333, 1.0, 0.4877], ["N", 0.6667, 0.1667, 0.4877], ["N", 0.8333, 0.5, 0.4877], ["N", 0.0, 0.8333, 0.4877], ["N", 1.0, 0.3333, 0.4877], ["Ga", 0.1667, 0.6667, 0.4448], ["Ga", 0.3333, 1.0, 0.4448], ["Ga", 0.1667, 0.1667, 0.4448], ["Ga", 0.3333, 0.5, 0.4448], ["Ga", 0.5, 0.8333, 0.4448], ["Ga", 0.5, 0.3333, 0.4448], ["Ga", 0.6667, 0.6667, 0.4448], ["Ga", 0.8333, 1.0, 0.4448], ["Ga", 0.6667, 0.1667, 0.4448], ["Ga", 0.8333, 0.5, 0.4448], ["Ga", 0.0, 0.8333, 0.4448], ["Ga", 1.0, 0.3333, 0.4448], ["N", 0.0, 0.5, 0.4307], ["N", 0.1667, 0.8333, 0.4307], ["N", 0.0, 0.0, 0.4307], ["N", 0.1667, 0.3333, 0.4307], ["N", 0.3333, 0.6667, 0.4307], ["N", 0.3333, 0.1667, 0.4307], ["N", 0.5, 0.5, 0.4307], ["N", 0.6667, 0.8333, 0.4307], ["N", 0.5, 0.0, 0.4307], ["N", 0.6667, 0.3333, 0.4307], ["N", 0.8333, 0.6667, 0.4307], ["N", 0.8333, 0.1667, 0.4307], ["Ga", 0.0, 0.5, 0.3878], ["Ga", 0.1667, 0.8333, 0.3878], ["Ga", 0.0, 0.0, 0.3878], ["Ga", 0.1667, 0.3333, 0.3878], ["Ga", 0.3333, 0.6667, 0.3878], ["Ga", 0.3333, 0.1667, 0.3878], ["Ga", 0.5, 0.5, 0.3878], ["Ga", 0.6667, 0.8333, 0.3878], ["Ga", 0.5, 0.0, 0.3878], ["Ga", 0.6667, 0.3333, 0.3878], ["Ga", 0.8333, 0.6667, 0.3878], ["Ga", 0.8333, 0.1667, 0.3878], ["N", 0.1667, 0.6667, 0.3737], ["N", 0.3333, 1.0, 0.3737], ["N", 0.1667, 0.1667, 0.3737], ["N", 0.3333, 0.5, 0.3737], ["N", 0.5, 0.8333, 0.3737], ["N", 0.5, 0.3333, 0.3737], ["N", 0.6667, 0.6667, 0.3737], ["N", 0.8333, 1.0, 0.3737], ["N", 0.6667, 0.1667, 0.3737], ["N", 0.8333, 0.5, 0.3737], ["N", 0.0, 0.8333, 0.3737], ["N", 1.0, 0.3333, 0.3737], ["H", 0.3333, 1.0, 0.3513], ["H", 0.1667, 0.1667, 0.3513], ["H", 0.3333, 0.5, 0.3513], ["H", 0.5, 0.8333, 0.3513], ["H", 0.6667, 0.6667, 0.3513], ["H", 0.6667, 0.1667, 0.3513], ["H", 0.8333, 0.5, 0.3513], ["H", 0.0, 0.8333, 0.3513], ["H", 1.0, 0.3333, 0.3513], ["Ga", 0.9995, 0.5013, 0.0029], ["Ga", 0.1646, 0.834, 0.9988], ["Ga", 0.9941, 0.0007, 0.9992], ["Ga", 0.1612, 0.3321, 0.0011], ["Ga", 0.3295, 0.6647, 0.0008], ["Ga", 0.3249, 0.1629, 0.0002], ["Ga", 0.4936, 0.4988, 0.0019], ["Ga", 0.663, 0.8349, 0.999], ["Ga", 0.4935, 0.9988, 0.9982], ["Ga", 0.6603, 0.3307, 0.0], ["Ga", 0.8295, 0.6665, 0.9987], ["Ga", 0.8292, 0.1657, 0.0018], ["N", 0.1658, 0.6696, 0.0147], ["N", 0.3294, 0.9996, 0.0142], ["N", 0.1597, 0.1647, 0.0147], ["N", 0.3278, 0.4976, 0.0149], ["N", 0.4966, 0.8336, 0.0133], ["N", 0.4931, 0.33, 0.0143], ["N", 0.6635, 0.6683, 0.0136], ["N", 0.8286, 0.9987, 0.0146], ["N", 0.6608, 0.1649, 0.0134], ["N", 0.8291, 0.4995, 0.0137], ["N", 0.9958, 0.833, 0.0123], ["N", 0.9953, 0.3316, 0.0156], ["Ga", 0.1673, 0.668, 0.0572], ["Ga", 0.333, 0.9999, 0.0566], ["Ga", 0.1657, 0.1662, 0.057], ["Ga", 0.3325, 0.4995, 0.0574], ["Ga", 0.5002, 0.834, 0.0564], ["Ga", 0.4987, 0.3323, 0.057], ["Ga", 0.6669, 0.6677, 0.0566], ["Ga", 0.8331, 0.9996, 0.057], ["Ga", 0.6653, 0.1661, 0.0566], ["Ga", 0.8324, 0.5001, 0.0568], ["Ga", 0.9998, 0.8335, 0.056], ["Ga", 0.9997, 0.3327, 0.0577], ["N", 0.0, 0.5, 0.071], ["N", 0.1667, 0.8333, 0.071], ["N", 0.0, 0.0, 0.071], ["N", 0.1667, 0.3333, 0.071], ["N", 0.3333, 0.6667, 0.071], ["N", 0.3333, 0.1667, 0.071], ["N", 0.5, 0.5, 0.071], ["N", 0.6667, 0.8333, 0.071], ["N", 0.5, 0.0, 0.071], ["N", 0.6667, 0.3333, 0.071], ["N", 0.8333, 0.6667, 0.071], ["N", 0.8333, 0.1667, 0.071], ["Ga", 0.0, 0.5, 0.114], ["Ga", 0.1667, 0.8333, 0.114], ["Ga", 0.0, 0.0, 0.114], ["Ga", 0.1667, 0.3333, 0.114], ["Ga", 0.3333, 0.6667, 0.114], ["Ga", 0.3333, 0.1667, 0.114], ["Ga", 0.5, 0.5, 0.114], ["Ga", 0.6667, 0.8333, 0.114], ["Ga", 0.5, 0.0, 0.114], ["Ga", 0.6667, 0.3333, 0.114], ["Ga", 0.8333, 0.6667, 0.114], ["Ga", 0.8333, 0.1667, 0.114], ["N", 0.1667, 0.6667, 0.128], ["N", 0.3333, 1.0, 0.128], ["N", 0.1667, 0.1667, 0.128], ["N", 0.3333, 0.5, 0.128], ["N", 0.5, 0.8333, 0.128], ["N", 0.5, 0.3333, 0.128], ["N", 0.6667, 0.6667, 0.128], ["N", 0.8333, 1.0, 0.128], ["N", 0.6667, 0.1667, 0.128], ["N", 0.8333, 0.5, 0.128], ["N", 0.0, 0.8333, 0.128], ["N", 1.0, 0.3333, 0.128], ["Ga", 0.1667, 0.6667, 0.171], ["Ga", 0.3333, 1.0, 0.171], ["Ga", 0.1667, 0.1667, 0.171], ["Ga", 0.3333, 0.5, 0.171], ["Ga", 0.5, 0.8333, 0.171], ["Ga", 0.5, 0.3333, 0.171], ["Ga", 0.6667, 0.6667, 0.171], ["Ga", 0.8333, 1.0, 0.171], ["Ga", 0.6667, 0.1667, 0.171], ["Ga", 0.8333, 0.5, 0.171], ["Ga", 0.0, 0.8333, 0.171], ["Ga", 1.0, 0.3333, 0.171], ["N", 0.0, 0.5, 0.185], ["N", 0.1667, 0.8333, 0.185], ["N", 0.0, 0.0, 0.185], ["N", 0.1667, 0.3333, 0.185], ["N", 0.3333, 0.6667, 0.185], ["N", 0.3333, 0.1667, 0.185], ["N", 0.5, 0.5, 0.185], ["N", 0.6667, 0.8333, 0.185], ["N", 0.5, 0.0, 0.185], ["N", 0.6667, 0.3333, 0.185], ["N", 0.8333, 0.6667, 0.185], ["N", 0.8333, 0.1667, 0.185], ["Ga", 0.0, 0.5, 0.228], ["Ga", 0.1667, 0.8333, 0.228], ["Ga", 0.0, 0.0, 0.228], ["Ga", 0.1667, 0.3333, 0.228], ["Ga", 0.3333, 0.6667, 0.228], ["Ga", 0.3333, 0.1667, 0.228], ["Ga", 0.5, 0.5, 0.228], ["Ga", 0.6667, 0.8333, 0.228], ["Ga", 0.5, 0.0, 0.228], ["Ga", 0.6667, 0.3333, 0.228], ["Ga", 0.8333, 0.6667, 0.228], ["Ga", 0.8333, 0.1667, 0.228], ["N", 0.1667, 0.6667, 0.242], ["N", 0.3333, 1.0, 0.242], ["N", 0.1667, 0.1667, 0.242], ["N", 0.3333, 0.5, 0.242], ["N", 0.5, 0.8333, 0.242], ["N", 0.5, 0.3333, 0.242], ["N", 0.6667, 0.6667, 0.242], ["N", 0.8333, 1.0, 0.242], ["N", 0.6667, 0.1667, 0.242], ["N", 0.8333, 0.5, 0.242], ["N", 0.0, 0.8333, 0.242], ["N", 1.0, 0.3333, 0.242], ["H", 0.3333, 1.0, 0.2644], ["H", 0.1667, 0.1667, 0.2644], ["H", 0.3333, 0.5, 0.2644], ["H", 0.5, 0.8333, 0.2644], ["H", 0.6667, 0.6667, 0.2644], ["H", 0.6667, 0.1667, 0.2644], ["H", 0.8333, 0.5, 0.2644], ["H", 0.0, 0.8333, 0.2644], ["H", 1.0, 0.3333, 0.2644], ["O", 0.3732, 0.9086, 0.706], ["O", 0.4866, 0.5399, 0.8437], ["Ta", 0.4908, 0.5352, 0.8015], ["O", 0.5278, 0.2139, 0.7014], ["Ta", 0.0964, 0.3745, 0.7766], ["O", 0.6541, 0.9685, 0.8444], ["Ti", 0.1612, 0.7529, 0.8494], ["O", 0.3375, 0.6416, 0.9611], ["O", 0.5022, 0.5014, 0.9612], ["Ta", 0.2956, 0.6118, 0.922], ["Ta", 0.0346, 0.9501, 0.8697], ["Ta", 0.8659, 0.9922, 0.6798], ["O", 0.3528, 0.89, 0.8489], ["O", 0.218, 0.0696, 0.7588], ["O", 0.7326, 0.0752, 0.9052], ["O", 0.8077, 0.6596, 0.6563], ["O", 0.5999, 0.4853, 0.9016], ["Ta", 0.0178, 0.5608, 0.7366], ["O", 0.1651, 0.3, 0.7471], ["O", 0.9971, 0.1903, 0.9179], ["O", 0.6406, 0.3423, 0.9597], ["O", 0.5647, 0.5044, 0.7595], ["O", 0.4654, 0.622, 0.6976], ["O", 0.8018, 0.6451, 0.958], ["Ti", 0.5477, 0.0604, 0.6975], ["O", 0.3328, 0.2965, 0.7055], ["O", 0.171, 0.0043, 0.7024], ["O", 0.4256, 0.5952, 0.9004], ["O", 0.6812, 0.8254, 0.6555], ["O", 0.1994, 0.384, 0.6583], ["O", 0.969, 0.069, 0.854], ["O", 0.3471, 0.9275, 0.7912], ["O", 0.977, 0.0199, 0.9586], ["O", 0.885, 0.2431, 0.8666], ["Ta", 0.5005, 0.9164, 0.8154], ["O", 0.9395, 0.3692, 0.7495], ["O", 0.2013, 0.0286, 0.8485], ["Ta", 0.6872, 0.4613, 0.7421], ["O", 0.3668, 0.1951, 0.6523], ["O", 0.967, 0.4978, 0.6531], ["O", 0.4616, 0.7417, 0.808], ["O", 0.0956, 0.0299, 0.907], ["O", 0.5552, 0.1533, 0.8904], ["O", 0.5473, 0.0316, 0.6587], ["Ta", 0.4274, 0.434, 0.8791], ["O", 0.9992, 0.0988, 0.7092], ["O", 0.6721, 0.3676, 0.6554], ["Ti", 0.6433, 0.6777, 0.6822], ["O", 0.2301, 0.3691, 0.864], ["O", 0.8804, 0.8065, 0.8447], ["O", 0.6523, 0.508, 0.701], ["O", 0.3037, 0.4563, 0.7898], ["O", 0.1392, 0.5633, 0.768], ["O", 0.1287, 0.5736, 0.8548], ["O", 0.4255, 0.2748, 0.8632], ["O", 0.1434, 0.32, 0.9604], ["O", 0.0614, 0.7826, 0.8752], ["Ta", 0.9758, 0.3412, 0.9384], ["O", 0.6824, 0.6979, 0.7985], ["O", 0.8383, 0.3657, 0.9186], ["Ta", 0.7582, 0.1787, 0.7641], ["O", 0.1191, 0.4617, 0.9078], ["O", 0.5283, 0.3854, 0.8082], ["Ta", 0.2824, 0.5442, 0.682], ["O", 0.5266, 0.1386, 0.8306], ["Ta", 0.0771, 0.3857, 0.8577], ["Ta", 0.6437, 0.4942, 0.942], ["O", 0.1561, 0.5539, 0.708], ["Ta", 0.4804, 0.328, 0.6785], ["Ta", 0.3955, 0.0886, 0.8651], ["O", 0.838, 0.1742, 0.9605], ["O", 0.3127, 0.7779, 0.9112], ["Ta", 0.8583, 0.7264, 0.8084], ["O", 0.8058, 0.538, 0.8131], ["O", 0.8224, 0.9106, 0.8981], ["Ta", 0.8417, 0.5208, 0.6753], ["O", 0.6519, 0.2915, 0.7563], ["O", 0.8701, 0.5905, 0.7551], ["O", 0.3083, 0.0113, 0.9017], ["O", 0.0058, 0.6767, 0.6992], ["O", 0.0239, 0.4888, 0.9636], ["O", 0.9827, 0.9733, 0.6546], ["O", 0.0907, 0.765, 0.8132], ["Ti", 0.7389, 0.2541, 0.8886], ["O", 0.3089, 0.3164, 0.9128], ["O", 0.7727, 0.2802, 0.8012], ["Ti", 0.8, 0.0312, 0.8694], ["Ta", 0.1738, 0.8914, 0.7774], ["O", 0.5091, 0.4944, 0.6548], ["Ta", 0.178, 0.1586, 0.7274], ["Ti", 0.3209, 0.9246, 0.9351], ["O", 0.9828, 0.8633, 0.7812], ["Ta", 0.1668, 0.1795, 0.9349], ["O", 0.2764, 0.1413, 0.9608], ["O", 0.6912, 0.0962, 0.7238], ["O", 0.8411, 0.1218, 0.6577], ["O", 0.9224, 0.1782, 0.7749], ["O", 0.6225, 0.0146, 0.7831], ["O", 0.4712, 0.9969, 0.9583], ["Ta", 0.1866, 0.851, 0.6959], ["O", 0.3187, 0.675, 0.6541], ["O", 0.7692, 0.8185, 0.7042], ["O", 0.1742, 0.8352, 0.9587], ["O", 0.1474, 0.7837, 0.7436], ["Ta", 0.6675, 0.3396, 0.8219], ["O", 0.8335, 0.4336, 0.7114], ["O", 0.1857, 0.8451, 0.6556], ["Ta", 0.8204, 0.0037, 0.9337], ["O", 0.6857, 0.8722, 0.9587], ["O", 0.0587, 0.3564, 0.8176], ["O", 0.7368, 0.3728, 0.8601]]}, "structure_after_r2scan": {"lattice_angstrom": [[9.567, 5.524, 0.0], [-9.567, 5.524, 0.0], [0.0, 0.0, 45.565]], "sites_fractional": [["Ga", 0.0, 0.4998, 0.6131], ["Ga", 0.1708, 0.8335, 0.6163], ["Ga", 0.0012, 0.9985, 0.6148], ["Ga", 0.1716, 0.3388, 0.618], ["Ga", 0.3354, 0.6699, 0.6143], ["Ga", 0.3377, 0.1665, 0.6137], ["Ga", 0.5019, 0.4995, 0.614], ["Ga", 0.6682, 0.8334, 0.6156], ["Ga", 0.5074, 0.0062, 0.6201], ["Ga", 0.6693, 0.3363, 0.6147], ["Ga", 0.8326, 0.6694, 0.6151], ["Ga", 0.8355, 0.1632, 0.6181], ["N", 0.1679, 0.6672, 0.6011], ["N", 0.339, 0.9992, 0.6024], ["N", 0.1691, 0.1696, 0.6032], ["N", 0.3356, 0.5021, 0.6015], ["N", 0.5033, 0.839, 0.603], ["N", 0.5028, 0.3344, 0.6001], ["N", 0.6667, 0.6677, 0.6009], ["N", 0.8347, 0.9991, 0.6013], ["N", 0.6722, 0.1692, 0.6031], ["N", 0.8338, 0.5035, 0.6004], ["N", 0.0038, 0.833, 0.6019], ["N", 0.0018, 0.3307, 0.6029], ["Ga", 0.1669, 0.6672, 0.5585], ["Ga", 0.3349, 0.9994, 0.5593], ["Ga", 0.1669, 0.1677, 0.5593], ["Ga", 0.3332, 0.4999, 0.5588], ["Ga", 0.501, 0.8353, 0.5595], ["Ga", 0.5009, 0.3339, 0.558], ["Ga", 0.6668, 0.6671, 0.5585], ["Ga", 0.8332, 0.0001, 0.5588], ["Ga", 0.6673, 0.1664, 0.5597], ["Ga", 0.8328, 0.5005, 0.5582], ["Ga", 0.0006, 0.8329, 0.5589], ["Ga", 0.9999, 0.3318, 0.5594], ["N", 0.0, 0.5, 0.5447], ["N", 0.1667, 0.8333, 0.5447], ["N", 0.0, 0.0, 0.5447], ["N", 0.1667, 0.3333, 0.5447], ["N", 0.3333, 0.6667, 0.5447], ["N", 0.3333, 0.1667, 0.5447], ["N", 0.5, 0.5, 0.5447], ["N", 0.6667, 0.8333, 0.5447], ["N", 0.5, 0.0, 0.5447], ["N", 0.6667, 0.3333, 0.5447], ["N", 0.8333, 0.6667, 0.5447], ["N", 0.8333, 0.1667, 0.5447], ["Ga", 0.0, 0.5, 0.5018], ["Ga", 0.1667, 0.8333, 0.5018], ["Ga", 0.0, 0.0, 0.5018], ["Ga", 0.1667, 0.3333, 0.5018], ["Ga", 0.3333, 0.6667, 0.5018], ["Ga", 0.3333, 0.1667, 0.5018], ["Ga", 0.5, 0.5, 0.5018], ["Ga", 0.6667, 0.8333, 0.5018], ["Ga", 0.5, 0.0, 0.5018], ["Ga", 0.6667, 0.3333, 0.5018], ["Ga", 0.8333, 0.6667, 0.5018], ["Ga", 0.8333, 0.1667, 0.5018], ["N", 0.1667, 0.6667, 0.4877], ["N", 0.3333, 1.0, 0.4877], ["N", 0.1667, 0.1667, 0.4877], ["N", 0.3333, 0.5, 0.4877], ["N", 0.5, 0.8333, 0.4877], ["N", 0.5, 0.3333, 0.4877], ["N", 0.6667, 0.6667, 0.4877], ["N", 0.8333, 1.0, 0.4877], ["N", 0.6667, 0.1667, 0.4877], ["N", 0.8333, 0.5, 0.4877], ["N", 0.0, 0.8333, 0.4877], ["N", 1.0, 0.3333, 0.4877], ["Ga", 0.1667, 0.6667, 0.4448], ["Ga", 0.3333, 1.0, 0.4448], ["Ga", 0.1667, 0.1667, 0.4448], ["Ga", 0.3333, 0.5, 0.4448], ["Ga", 0.5, 0.8333, 0.4448], ["Ga", 0.5, 0.3333, 0.4448], ["Ga", 0.6667, 0.6667, 0.4448], ["Ga", 0.8333, 1.0, 0.4448], ["Ga", 0.6667, 0.1667, 0.4448], ["Ga", 0.8333, 0.5, 0.4448], ["Ga", 0.0, 0.8333, 0.4448], ["Ga", 1.0, 0.3333, 0.4448], ["N", 0.0, 0.5, 0.4307], ["N", 0.1667, 0.8333, 0.4307], ["N", 0.0, 0.0, 0.4307], ["N", 0.1667, 0.3333, 0.4307], ["N", 0.3333, 0.6667, 0.4307], ["N", 0.3333, 0.1667, 0.4307], ["N", 0.5, 0.5, 0.4307], ["N", 0.6667, 0.8333, 0.4307], ["N", 0.5, 0.0, 0.4307], ["N", 0.6667, 0.3333, 0.4307], ["N", 0.8333, 0.6667, 0.4307], ["N", 0.8333, 0.1667, 0.4307], ["Ga", 0.0, 0.5, 0.3878], ["Ga", 0.1667, 0.8333, 0.3878], ["Ga", 0.0, 0.0, 0.3878], ["Ga", 0.1667, 0.3333, 0.3878], ["Ga", 0.3333, 0.6667, 0.3878], ["Ga", 0.3333, 0.1667, 0.3878], ["Ga", 0.5, 0.5, 0.3878], ["Ga", 0.6667, 0.8333, 0.3878], ["Ga", 0.5, 0.0, 0.3878], ["Ga", 0.6667, 0.3333, 0.3878], ["Ga", 0.8333, 0.6667, 0.3878], ["Ga", 0.8333, 0.1667, 0.3878], ["N", 0.1667, 0.6667, 0.3737], ["N", 0.3333, 1.0, 0.3737], ["N", 0.1667, 0.1667, 0.3737], ["N", 0.3333, 0.5, 0.3737], ["N", 0.5, 0.8333, 0.3737], ["N", 0.5, 0.3333, 0.3737], ["N", 0.6667, 0.6667, 0.3737], ["N", 0.8333, 1.0, 0.3737], ["N", 0.6667, 0.1667, 0.3737], ["N", 0.8333, 0.5, 0.3737], ["N", 0.0, 0.8333, 0.3737], ["N", 1.0, 0.3333, 0.3737], ["H", 0.3333, 1.0, 0.3513], ["H", 0.1667, 0.1667, 0.3513], ["H", 0.3333, 0.5, 0.3513], ["H", 0.5, 0.8333, 0.3513], ["H", 0.6667, 0.6667, 0.3513], ["H", 0.6667, 0.1667, 0.3513], ["H", 0.8333, 0.5, 0.3513], ["H", 0.0, 0.8333, 0.3513], ["H", 1.0, 0.3333, 0.3513], ["Ga", 0.0005, 0.5005, 0.0029], ["Ga", 0.1663, 0.8339, 0.9989], ["Ga", 0.9962, 0.0006, 0.9988], ["Ga", 0.1627, 0.3316, 0.0008], ["Ga", 0.3318, 0.6639, 0.0004], ["Ga", 0.3267, 0.1636, 0.0002], ["Ga", 0.4961, 0.4989, 0.0013], ["Ga", 0.6653, 0.8351, 0.9985], ["Ga", 0.495, 0.9986, 0.9985], ["Ga", 0.6622, 0.3309, 0.0002], ["Ga", 0.8307, 0.6657, 0.9986], ["Ga", 0.831, 0.1655, 0.001], ["N", 0.1679, 0.6689, 0.0143], ["N", 0.3309, 0.9999, 0.0142], ["N", 0.161, 0.1645, 0.0146], ["N", 0.3299, 0.4971, 0.0147], ["N", 0.4987, 0.8331, 0.0131], ["N", 0.4951, 0.3304, 0.0143], ["N", 0.6653, 0.6686, 0.0134], ["N", 0.8306, 0.999, 0.0142], ["N", 0.663, 0.1647, 0.0133], ["N", 0.8309, 0.4996, 0.0138], ["N", 0.9972, 0.8328, 0.0123], ["N", 0.9968, 0.3309, 0.0155], ["Ga", 0.1676, 0.6679, 0.057], ["Ga", 0.3332, 0.0, 0.0566], ["Ga", 0.1657, 0.1662, 0.0569], ["Ga", 0.3327, 0.4994, 0.0572], ["Ga", 0.5004, 0.8338, 0.0562], ["Ga", 0.4989, 0.3325, 0.0569], ["Ga", 0.667, 0.6678, 0.0564], ["Ga", 0.8332, 0.9997, 0.0568], ["Ga", 0.6658, 0.1661, 0.0565], ["Ga", 0.8326, 0.5002, 0.0568], ["Ga", 0.9998, 0.8335, 0.056], ["Ga", 0.9998, 0.3325, 0.0576], ["N", 0.0, 0.5, 0.071], ["N", 0.1667, 0.8333, 0.071], ["N", 0.0, 0.0, 0.071], ["N", 0.1667, 0.3333, 0.071], ["N", 0.3333, 0.6667, 0.071], ["N", 0.3333, 0.1667, 0.071], ["N", 0.5, 0.5, 0.071], ["N", 0.6667, 0.8333, 0.071], ["N", 0.5, 0.0, 0.071], ["N", 0.6667, 0.3333, 0.071], ["N", 0.8333, 0.6667, 0.071], ["N", 0.8333, 0.1667, 0.071], ["Ga", 0.0, 0.5, 0.114], ["Ga", 0.1667, 0.8333, 0.114], ["Ga", 0.0, 0.0, 0.114], ["Ga", 0.1667, 0.3333, 0.114], ["Ga", 0.3333, 0.6667, 0.114], ["Ga", 0.3333, 0.1667, 0.114], ["Ga", 0.5, 0.5, 0.114], ["Ga", 0.6667, 0.8333, 0.114], ["Ga", 0.5, 0.0, 0.114], ["Ga", 0.6667, 0.3333, 0.114], ["Ga", 0.8333, 0.6667, 0.114], ["Ga", 0.8333, 0.1667, 0.114], ["N", 0.1667, 0.6667, 0.128], ["N", 0.3333, 1.0, 0.128], ["N", 0.1667, 0.1667, 0.128], ["N", 0.3333, 0.5, 0.128], ["N", 0.5, 0.8333, 0.128], ["N", 0.5, 0.3333, 0.128], ["N", 0.6667, 0.6667, 0.128], ["N", 0.8333, 1.0, 0.128], ["N", 0.6667, 0.1667, 0.128], ["N", 0.8333, 0.5, 0.128], ["N", 0.0, 0.8333, 0.128], ["N", 1.0, 0.3333, 0.128], ["Ga", 0.1667, 0.6667, 0.171], ["Ga", 0.3333, 1.0, 0.171], ["Ga", 0.1667, 0.1667, 0.171], ["Ga", 0.3333, 0.5, 0.171], ["Ga", 0.5, 0.8333, 0.171], ["Ga", 0.5, 0.3333, 0.171], ["Ga", 0.6667, 0.6667, 0.171], ["Ga", 0.8333, 1.0, 0.171], ["Ga", 0.6667, 0.1667, 0.171], ["Ga", 0.8333, 0.5, 0.171], ["Ga", 0.0, 0.8333, 0.171], ["Ga", 1.0, 0.3333, 0.171], ["N", 0.0, 0.5, 0.185], ["N", 0.1667, 0.8333, 0.185], ["N", 0.0, 0.0, 0.185], ["N", 0.1667, 0.3333, 0.185], ["N", 0.3333, 0.6667, 0.185], ["N", 0.3333, 0.1667, 0.185], ["N", 0.5, 0.5, 0.185], ["N", 0.6667, 0.8333, 0.185], ["N", 0.5, 0.0, 0.185], ["N", 0.6667, 0.3333, 0.185], ["N", 0.8333, 0.6667, 0.185], ["N", 0.8333, 0.1667, 0.185], ["Ga", 0.0, 0.5, 0.228], ["Ga", 0.1667, 0.8333, 0.228], ["Ga", 0.0, 0.0, 0.228], ["Ga", 0.1667, 0.3333, 0.228], ["Ga", 0.3333, 0.6667, 0.228], ["Ga", 0.3333, 0.1667, 0.228], ["Ga", 0.5, 0.5, 0.228], ["Ga", 0.6667, 0.8333, 0.228], ["Ga", 0.5, 0.0, 0.228], ["Ga", 0.6667, 0.3333, 0.228], ["Ga", 0.8333, 0.6667, 0.228], ["Ga", 0.8333, 0.1667, 0.228], ["N", 0.1667, 0.6667, 0.242], ["N", 0.3333, 1.0, 0.242], ["N", 0.1667, 0.1667, 0.242], ["N", 0.3333, 0.5, 0.242], ["N", 0.5, 0.8333, 0.242], ["N", 0.5, 0.3333, 0.242], ["N", 0.6667, 0.6667, 0.242], ["N", 0.8333, 1.0, 0.242], ["N", 0.6667, 0.1667, 0.242], ["N", 0.8333, 0.5, 0.242], ["N", 0.0, 0.8333, 0.242], ["N", 1.0, 0.3333, 0.242], ["H", 0.3333, 1.0, 0.2644], ["H", 0.1667, 0.1667, 0.2644], ["H", 0.3333, 0.5, 0.2644], ["H", 0.5, 0.8333, 0.2644], ["H", 0.6667, 0.6667, 0.2644], ["H", 0.6667, 0.1667, 0.2644], ["H", 0.8333, 0.5, 0.2644], ["H", 0.0, 0.8333, 0.2644], ["H", 1.0, 0.3333, 0.2644], ["O", 0.3788, 0.9201, 0.7076], ["O", 0.4964, 0.5237, 0.8414], ["Ta", 0.4935, 0.4975, 0.7993], ["O", 0.5519, 0.2397, 0.7068], ["Ta", 0.1054, 0.3689, 0.7754], ["O", 0.6575, 0.9657, 0.844], ["Ti", 0.1584, 0.7575, 0.8491], ["O", 0.341, 0.637, 0.9608], ["O", 0.5086, 0.4976, 0.9608], ["Ta", 0.3064, 0.6086, 0.9214], ["Ta", 0.0268, 0.9352, 0.8703], ["Ta", 0.8612, 0.9896, 0.6795], ["O", 0.354, 0.8854, 0.8499], ["O", 0.2098, 0.066, 0.7584], ["O", 0.7386, 0.0684, 0.9037], ["O", 0.8098, 0.6584, 0.6561], ["O", 0.6036, 0.4776, 0.9007], ["Ta", 0.0162, 0.5488, 0.7364], ["O", 0.1751, 0.3086, 0.7427], ["O", 0.0009, 0.1868, 0.9176], ["O", 0.6467, 0.3408, 0.9599], ["O", 0.5587, 0.4637, 0.7571], ["O", 0.4683, 0.6143, 0.6988], ["O", 0.805, 0.6421, 0.9579], ["Ti", 0.5534, 0.0694, 0.6988], ["O", 0.3335, 0.286, 0.7035], ["O", 0.1668, 0.9955, 0.7016], ["O", 0.4395, 0.598, 0.8993], ["O", 0.6818, 0.824, 0.6561], ["O", 0.1978, 0.3774, 0.6583], ["O", 0.9719, 0.0567, 0.8515], ["O", 0.3437, 0.9283, 0.7911], ["O", 0.9826, 0.0175, 0.958], ["O", 0.8966, 0.2396, 0.8658], ["Ta", 0.498, 0.9146, 0.8158], ["O", 0.9429, 0.3569, 0.7489], ["O", 0.1953, 0.0022, 0.849], ["Ta", 0.6788, 0.4198, 0.7391], ["O", 0.3805, 0.1869, 0.6529], ["O", 0.9707, 0.4974, 0.6525], ["O", 0.4438, 0.7388, 0.8102], ["O", 0.1063, 0.0326, 0.9054], ["O", 0.5603, 0.15, 0.89], ["O", 0.5489, 0.0385, 0.6599], ["Ta", 0.4349, 0.4334, 0.8783], ["O", 0.9949, 0.0922, 0.7094], ["O", 0.6737, 0.3646, 0.6552], ["Ti", 0.6469, 0.6746, 0.6835], ["O", 0.2381, 0.3801, 0.8634], ["O", 0.8743, 0.7925, 0.8423], ["O", 0.6612, 0.5094, 0.6996], ["O", 0.3075, 0.4353, 0.7885], ["O", 0.1402, 0.5555, 0.7675], ["O", 0.1286, 0.5787, 0.8546], ["O", 0.412, 0.2607, 0.8642], ["O", 0.144, 0.3175, 0.9602], ["O", 0.0487, 0.7673, 0.8763], ["Ta", 0.9804, 0.3398, 0.9377], ["O", 0.6717, 0.671, 0.7953], ["O", 0.8408, 0.3587, 0.9172], ["Ta", 0.7689, 0.1609, 0.7648], ["O", 0.1268, 0.4624, 0.9082], ["O", 0.5213, 0.3482, 0.8071], ["Ta", 0.2856, 0.536, 0.6825], ["O", 0.5314, 0.131, 0.8312], ["Ta", 0.0839, 0.3921, 0.8564], ["Ta", 0.6496, 0.4905, 0.9414], ["O", 0.1602, 0.5541, 0.7071], ["Ta", 0.4877, 0.3295, 0.6779], ["Ta", 0.3963, 0.082, 0.8654], ["O", 0.8417, 0.1702, 0.9598], ["O", 0.3183, 0.773, 0.911], ["Ta", 0.853, 0.7118, 0.8063], ["O", 0.8047, 0.5228, 0.811], ["O", 0.8358, 0.9083, 0.897], ["Ta", 0.8469, 0.5207, 0.6752], ["O", 0.6608, 0.2702, 0.7609], ["O", 0.8596, 0.5625, 0.7532], ["O", 0.3158, 0.01, 0.9026], ["O", 0.0032, 0.6698, 0.6996], ["O", 0.0178, 0.4813, 0.9636], ["O", 0.9819, 0.9732, 0.655], ["O", 0.0855, 0.7585, 0.8121], ["Ti", 0.743, 0.2453, 0.8872], ["O", 0.3126, 0.3222, 0.9127], ["O", 0.7909, 0.2583, 0.8028], ["Ti", 0.8072, 0.0278, 0.8674], ["Ta", 0.1702, 0.8864, 0.7768], ["O", 0.5049, 0.4889, 0.6548], ["Ta", 0.1754, 0.1541, 0.7262], ["Ti", 0.3245, 0.9169, 0.9351], ["O", 0.9739, 0.8468, 0.7788], ["Ta", 0.1727, 0.1799, 0.934], ["O", 0.2822, 0.1467, 0.9609], ["O", 0.6941, 0.0868, 0.7228], ["O", 0.8404, 0.1222, 0.6577], ["O", 0.9394, 0.1679, 0.7739], ["O", 0.6274, 0.0001, 0.7826], ["O", 0.4736, 0.992, 0.9586], ["Ta", 0.1885, 0.8458, 0.6968], ["O", 0.3271, 0.6695, 0.6549], ["O", 0.7688, 0.8175, 0.7049], ["O", 0.1774, 0.8355, 0.9589], ["O", 0.1463, 0.7752, 0.7433], ["Ta", 0.68, 0.3231, 0.8193], ["O", 0.8349, 0.4175, 0.7092], ["O", 0.1893, 0.8366, 0.6564], ["Ta", 0.8266, 0.0008, 0.9328], ["O", 0.6925, 0.8702, 0.9581], ["O", 0.0687, 0.3606, 0.8164], ["O", 0.7437, 0.3621, 0.8577]]}, "definitions": "The barrier for holes is the channel's valence edge less the insulator's, and that for electrons is the insulator's conduction edge less the channel's. By our own rule, the glass's valence edge passes over one filled level for every 20 anions, which in oxides usually puts it 0.2 to 0.7 eV under the highest, and with nitrogen can put it further. Its conduction edge passes over up to as many empty levels that are spread over fewer than ten atoms.", "run_times": ["r²SCAN and HSE06 on the channel's crystal (4 atoms): 11 s on 16 vCPUs (Intel Xeon).", "melt, quench and vibrations of the glass with PET-MAD, 6 runs (102 atoms): 1,696 to 1,771 s each on 4 vCPUs (AMD EPYC).", "r²SCAN relaxation of the glass in the DFT code, 6 runs (102 atoms): 335 to 1,285 s each on 16 vCPUs (AMD EPYC, Intel Xeon).", "levels of the glass in the DFT code, once with HSE06 and twice with dielectric-dependent PBE0, 6 runs (102 atoms): 290 to 463 s each on 16 vCPUs (AMD EPYC, Intel Xeon).", "melt and quench of the insulator on the channel with PET-MAD, 10 runs (279 atoms): 1,245 to 2,553 s each on 16 vCPUs (AMD EPYC).", "r²SCAN relaxation of the stack in the DFT code, 10 runs (369 atoms): 307 to 922 s each on 16 vCPUs (AMD EPYC, Intel Xeon)."]}